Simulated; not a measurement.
{"formula": "SrTiO3", "space_group": "Pm-3m", "property": "a dopant's or impurity's charge states, levels and formation energy", "of": {"defect": "C on Ti's site"}, "series": ["Guests on Ti's site in SrTiO3 (Pm-3m)", "C on Ti's site in different crystals"], "results": {"r²SCAN": {"method": {"name": "r²SCAN supercell at one k-point, searched from several starting structures in PBEsol, corrected for its size, and set against HSE06's band edges, with the energies of the states that are stable or nearly so from a larger supercell of 130 atoms", "program": "VASP 6.6.1 for the supercells and the alignment of the band edges, and our DFT code for the host's permittivities, gap in HSE06 and competing phases, with our own scripts for the search, the relaxations and the size correction", "known_error": "As it's run here, against 16 measured levels of s and p elements on a site (12 in Si or Ge), this method was 0.09 eV off on average, or 7% of the gap (34% at worst), where guessing mid-gap is 31% off. That passed our mark. It gave no value for 2 more. The tests of the method as it's run here weren't blind: the calculation, and our rules for which values count, were refined after results on those cases had been seen, though nothing was fitted to them. Formation energies were checked only for 8 interstitial 3d metals in Si, and were 0.43 eV (16%) from measured ones on average, and mostly too low.", "formation_energies": "They are VASP's, all lowered by 0.20 eV, which is our DFT code's difference from it on single points at a charge of 0, each with its own elements. That is because VASP's PAW files here are lighter."}, "values": {"host_band_gap_in_HSE06_eV": 3.33, "stable_charges": [4, 0], "transition_levels": [{"charges": "+4/0", "above_valence_band_eV": 0.95, "below_conduction_band_eV": 2.38}], "formation_energy_with_fermi_level_at_valence_band_top_eV": {"+4": -1.16, "+3": 0.0, "+2": 1.47, "0": 2.64}, "formation_energy_with_fermi_level_in_mid_gap_eV": 2.64, "growth_for_these_energies": {"favours_the_defect": "most", "chemical_potentials_from_elements_at_0_K_eV": {"C": 0.0, "Ti": -4.99}, "in_equilibrium_with": ["solid SrCO₃ from the Materials Project"]}, "further_charges_may_be_stable": true}, "bader_charges": {"method": "Bader's partition of r²SCAN's density in our DFT code, on VASP's structures and spins, in units of e. They are usually much smaller than formal charges.", "by_the_cell's_charge": {"+4": {"guest": 2.3, "atom_that_it_replaces": 2.34, "nearest_neighbours": [{"element": "O", "count": 3, "mean_charge": -1.32, "in_the_perfect_crystal": -1.32}]}, "0": {"guest": 2.31, "atom_that_it_replaces": 2.34, "nearest_neighbours": [{"element": "O", "count": 3, "mean_charge": -1.33, "in_the_perfect_crystal": -1.32}]}}}, "second_code": {"method": "Our DFT code repeated the stable states in r²SCAN as single points on VASP's structures and spins, with its own PAW files and its own energies of the elements. It then searched each for a lower electronic state, with the spin free and the atoms held. The structures, the band edges, any change in a larger supercell and any hydrogen-like estimate are taken from the first calculation, so those aren't checked.", "levels_above_valence_band": {"(+4/0)": {"VASP_eV": 0.95, "dft_eV": 0.96, "difference_as_percent_of_the_gap": 0.3}}, "formation_energy_from_the_elements_in_mid_gap": {"VASP_eV": 7.82, "dft_eV": 7.63, "difference_as_percent": -2.5}, "search_by_charge": {"+4": "It found no state more than 0.05 eV lower.", "0": "It found no state more than 0.05 eV lower."}}}, "HSE06": {"method": {"name": "HSE06 supercell at one k-point, with the atoms relaxed from where r²SCAN left them after a search in PBEsol, and corrected for its size, with r²SCAN's changes of energy in a larger supercell of 130 atoms", "program": "Our DFT code, after the semilocal runs in VASP 6.6.1, with our own scripts for the search, the relaxations and the size correction", "known_error": "As it's run here, against 18 measured levels of s and p elements on a site (13 in Si or Ge), this method was 0.08 eV off on average, or 9% of the gap (36% at worst), and mostly too high, where guessing mid-gap is 32% off. That passed our mark. The tests of the method as it's run here weren't blind: the calculation, and our rules for which values count, were refined after results on those cases had been seen, though nothing was fitted to them."}, "values": {"host_band_gap_eV": 3.33, "stable_charges": [4, 0], "transition_levels": [{"charges": "+4/0", "above_valence_band_eV": 1.03, "below_conduction_band_eV": 2.3}], "further_charges_may_be_stable": true}}, "DD-RSH-CAM": {"method": {"name": "DD-RSH-CAM supercell at one k-point, with the atoms relaxed from where r²SCAN left them after a search in PBEsol, and corrected for its size, with r²SCAN's changes of energy in a larger supercell of 130 atoms", "program": "Our DFT code, after the semilocal runs in VASP 6.6.1, with our own scripts for the search, the relaxations and the size correction", "known_error": "As it's run here, against 16 measured levels of s and p elements on a site (13 in Si or Ge), this method was 0.10 eV off on average, or 10% of the gap (42% at worst), and mostly too high, where guessing mid-gap is 31% off. That passed our mark. It gave no value for 2 more. The tests of the method as it's run here weren't blind: the calculation, and our rules for which values count, were refined after results on those cases had been seen, though nothing was fitted to them."}, "values": {"host_band_gap_eV": 4.27, "stable_charges": [4, 0], "further_charges_may_be_stable": true, "transition_levels": [{"charges": "+4/0", "above_valence_band_eV": 1.55, "below_conduction_band_eV": 2.72}]}}}, "formation_energy_from_the_elements_in_mid_gap": {"about": "The guest comes from its element at 0 K, and any atom that it replaces returns to its own, so no compound limits their chemical potentials. The Fermi level is in the middle of HSE06's gap, and each method has its own lowest charge there. The elements have r²SCAN's structures and magnetic orders in each method, but for weak moments and moves worth under 0.05 eV, and any change that r²SCAN found in a larger supercell is added in each. Unless it's noted otherwise, the r²SCAN and rev-vdW-DF2 values are VASP's, shifted by our DFT code's difference from it on single points in r²SCAN. The HSE06 value comes from the same code and supercells as its levels, with no dispersion forces. The rev-vdW-DF2 value comes from single points in VASP on r²SCAN's structures and spins, at each charge within 0.5 eV of the lowest in r²SCAN. HSE06's and rev-vdW-DF2's formation energies haven't been checked against measurements. HSE06's value rests on elemental Ti, and a hybrid is poorly suited to a metal with partly filled d bands.", "r²SCAN": {"program": "VASP, shifted towards our DFT code", "charge": 0, "energy_eV": 7.63}, "HSE06": {"program": "our DFT code", "charge": 0, "energy_eV": 7.18, "by_charge_with_fermi_level_at_valence_band_top_eV": {"+4": 3.04, "0": 7.18}}, "rev-vdW-DF2": {"program": "VASP, shifted towards our DFT code", "charge": 0, "energy_eV": 7.18}, "agreement": {"on_the_sign": "they agree", "spread_eV": 0.45, "spread_as_percent_of_the_mean_size": 6}}, "explaining_quantities": {"about": "These are for the first supercell, and the charges that came out stable, except those whose energy is only an estimate. Each functional relaxes from the last one's structure, and stops once it's predicted to gain under 8 meV more (16 in r²SCAN, after its first step), so distances may be a few hundredths of an Å off its own minimum, or still the last one's. One k-point can split bonds that should be equal, by as much as 6% for a soft centre in a narrow gap, and so a splitting of that size doesn't show a real distortion. A guest's move off its site may be false too. Orbitals are Kohn–Sham ones at the supercell's one k-point, which misses the band edges, and count from that functional's own valence-band top with no correction for the cell's charge, so they aren't transition levels. The nearest atoms needn't all be bonded.", "host_band_edges_on_r²SCAN's_structure_with_the_mean_potentials_aligned": {"r²SCAN": {"valence_band_top_eV": 0.0, "conduction_band_bottom_eV": 2.24}, "HSE06": {"valence_band_top_eV": -0.7, "conduction_band_bottom_eV": 2.63}}, "r²SCAN": {"moments_and_shares": "within VASP's atomic spheres", "nearest_atoms_of_the_replaced_atom_Å": {"O": [1.95, 1.95, 1.95, 1.95, 1.95, 1.95]}, "by_charge": {"+4": {"nearest_atoms_Å": {"O": [1.29, 1.31, 1.31, 2.22, 2.71], "Sr": [2.66]}, "guest_off_its_site_Å": 1.05, "largest_move_of_a_host_atom_Å": 1.73, "the_cell's_moment_μB": 0, "highest_filled_orbital": {"eV": 0.08, "percent_on_the_guest": 0}, "lowest_empty_orbital": {"eV": 2.77, "percent_on_the_guest": 0}}, "0": {"nearest_atoms_Å": {"O": [1.29, 1.29, 1.3, 2.82, 2.82], "Sr": [2.65]}, "guest_off_its_site_Å": 1.03, "largest_move_of_a_host_atom_Å": 0.4, "the_cell's_moment_μB": 0, "highest_filled_orbital": {"eV": -0.23, "percent_on_the_guest": 0}, "lowest_empty_orbital": {"eV": 2.91, "percent_on_the_guest": 0}}}}, "HSE06": {"moments_and_shares": "Hirshfeld's and Voronoi's, in our DFT code", "nearest_atoms_of_the_replaced_atom_Å": {"O": [1.95, 1.95, 1.95, 1.95, 1.95, 1.95]}, "by_charge": {"+4": {"nearest_atoms_Å": {"O": [1.29, 1.29, 2.26, 2.73], "Sr": [2.66]}, "guest_off_its_site_Å": 1.06, "largest_move_of_a_host_atom_Å": 1.77, "the_cell's_moment_μB": 0, "highest_filled_orbital": {"eV": 0.22, "percent_on_the_guest": 1}, "lowest_empty_orbital": {"eV": 4.0, "percent_on_the_guest": 0}}, "0": {"nearest_atoms_Å": {"O": [1.28, 1.28, 1.29, 2.85, 2.85], "Sr": [2.66]}, "guest_off_its_site_Å": 1.04, "largest_move_of_a_host_atom_Å": 0.41, "the_cell's_moment_μB": 0, "highest_filled_orbital": {"eV": -0.26, "percent_on_the_guest": 0}, "lowest_empty_orbital": {"eV": 4.12, "percent_on_the_guest": 0}}}}, "DD-RSH-CAM": {"moments_and_shares": "Hirshfeld's and Voronoi's, in our DFT code", "nearest_atoms_of_the_replaced_atom_Å": {"O": [1.95, 1.95, 1.95, 1.95, 1.95, 1.95]}, "by_charge": {"+4": {"nearest_atoms_Å": {"O": [1.26, 1.28, 1.29, 2.75], "Sr": [2.65]}, "guest_off_its_site_Å": 1.07, "largest_move_of_a_host_atom_Å": 1.81, "the_cell's_moment_μB": 0, "highest_filled_orbital": {"eV": 0.14, "percent_on_the_guest": 1}, "lowest_empty_orbital": {"eV": 4.94, "percent_on_the_guest": 0}}, "0": {"nearest_atoms_Å": {"O": [1.28, 2.88, 2.88], "Sr": [2.65]}, "guest_off_its_site_Å": 1.04, "largest_move_of_a_host_atom_Å": 0.41, "the_cell's_moment_μB": 0, "highest_filled_orbital": {"eV": -0.24, "percent_on_the_guest": 0}, "lowest_empty_orbital": {"eV": 5.09, "percent_on_the_guest": 0}}}}}, "structure": {"host": {"relaxed_in": "r²SCAN", "relaxed_by": "our DFT code", "cell": {"a": 3.907}, "sites": [["Sr", "1a", 0, 0, 0], ["Ti", "1b", 0.5, 0.5, 0.5], ["O", "3c", 0, 0.5, 0.5]], "starting_structure": "a measured one from the Crystallography Open Database"}, "defect_in_r²SCAN": {"supercell_vectors_Å": [[3.907, 7.813, 3.907], [3.907, 3.907, -7.813], [-3.907, 7.813, -3.907]], "the_16_nearest_atoms_from_the_guest_by_charge_Å": {"+4": [["O", 0.32, 0.31, 1.2], ["O", 0.55, -1.03, -0.58], ["O", -1.03, 0.56, -0.57], ["O", 1.41, 1.42, -0.96], ["Sr", -1.44, -1.43, 1.73], ["O", 2.55, 0.86, -0.26], ["O", 0.88, 2.56, -0.22], ["Sr", -1.34, -1.31, -2.41], ["Sr", -1.24, 2.57, 1.5], ["Sr", 2.57, -1.22, 1.52], ["Ti", 0.68, -3.3, -0.36], ["Ti", -3.33, 0.66, -0.42], ["O", -1.27, -3.21, -0.35], ["O", -3.22, -1.28, -0.34], ["O", 0.68, -3.1, 1.56], ["O", -3.14, 0.69, 1.57]], "0": [["O", -0.37, -1.12, 0.53], ["O", -0.52, 0.39, -1.12], ["O", 1.04, 0.62, 0.47], ["Sr", 1.46, -1.55, -1.58], ["O", -0.68, 0.64, 2.66], ["O", -2.75, 0.38, 0.53], ["O", -0.81, 2.67, 0.49], ["Sr", 1.31, -1.39, 2.52], ["Sr", 1.32, 2.52, -1.38], ["Sr", -2.56, -1.38, -1.42], ["O", 3.01, -1.39, 0.48], ["Ti", 3.37, 0.48, 0.52], ["O", 3.2, 0.61, -1.37], ["O", -0.66, -3.22, -1.36], ["Ti", -0.64, -3.47, 0.52], ["Ti", -0.62, 0.57, -3.48]]}}}, "notes": {"on all the methods": ["The perfect crystal gains by a distortion that a defect or a carrier set off in another calculation, so it is probably unstable at 0 K. These numbers count from the undistorted form, and a state whose cell has taken up that distortion comes out too low.", "Charges from +4 to −2 were calculated, in a supercell of 60 atoms whose images lie 9.6 Å apart. There, at one mean-value k-point, away from Γ, VASP relaxed 67 defect structures with PBEsol, and then, with r²SCAN, the best at each charge that the defect held. A relaxation stops, often at its first step in the second functional, once it is predicted to gain under 4 meV more in the first or 8 meV in the second (16 after its first step), and that gain is counted. One that runs out of steps may have up to 50 meV left. The size correction (after Kumagai and Oba) uses a static permittivity taken as over 200. In our DFT code's perturbation theory with r²SCAN a polar vibration is imaginary, at 91i cm⁻¹, so the crystal has no static permittivity of its own, and that vibration is taken as real and very soft. Of the structures in PBEsol, 36 began from random distortions, at charges of +4, +3 and 0, and 17 of these came to no usable end. Where PBEsol left other forms near the best there, the lowest few were relaxed in r²SCAN too. Last, six in PBEsol began from the best structure of a nearby charge. That stage found no clearly lower state that is counted. Since the first supercell's size can decide between close structures, one more of them, at a charge of 0, was relaxed in r²SCAN in a larger one too. No clearly lower state came of that.", "An electron that might trap itself beside it wasn't sought.", "This C has no valence electron left to give once the defect's charge is 0, so at +4 the further holes are on the host's atoms.", "Only the nearest neighbours are listed, so longer bonds may be left out.", "Every value leaves out spin–orbit coupling, which in r²SCAN narrows the host's gap by 0.02 eV (1%).", "The host was relaxed with its symmetry kept. On a coarser k-mesh that both codes took, VASP's gap with the supercell's PAW files differs from our DFT code's in HSE06 by −0.077 eV (−2.3%), and in DD-RSH-CAM by −0.089 eV (−2.1%). The conduction-band bottom is set by our DFT code's gap, so depths below it from VASP's cells would change by as much against VASP's own.", "DD-RSH-CAM's share of exact exchange comes from the electronic permittivity in r²SCAN, and wasn't made self-consistent. Fitted to the screening in the random-phase approximation on r²SCAN's bands, its inverse range is 1.43 Å⁻¹.", "The search can still miss a lower structure. In 91 settled defects of a random sample, twelve further random starting structures at each charge that they held lowered the least energy at some Fermi level by over 0.1 eV in 11, in r²SCAN's first supercell. The median of those falls was 0.4 eV (17% of the gap), and the largest 1.9 eV. Counting unstable charges too, 27 of 424 states fell by over 0.1 eV. This record's values include no such further random structures.", "To scale any error here, 0.1 eV is 3% of this crystal's gap in HSE06. The tests and other runs of ours that the methods' notes cite mostly used earlier builds of the programs."], "on r²SCAN": ["Aligned by the mean electrostatic potential, HSE06's valence-band top lies 0.70 eV below r²SCAN's, and its conduction-band bottom 0.39 eV above r²SCAN's, whose gap is 2.24 eV with the supercell's settings. Unless it is said below, a deep level stays put while those edges move, so its depth changes by that edge's shift.", "With r²SCAN, VASP also relaxed the states that are stable or nearly so in a larger supercell, of 130 atoms whose images lie 12.4 Å apart, and corrected them likewise. That changed their energies by +0.55 eV at +4, +0.17 eV at +3, +0.10 eV at +2 and −0.09 eV at 0. The results include those changes, while the structures and the relaxation that follows a capture are the first cell's. Any other charge takes the change of the nearest one that was repeated. Counting from the valence-band top, the first cell alone gave (+4/0) at 1.11 eV. A still larger cell might move (+4/0) by up to as much again, either way.", "The level (+4/0) takes more than one electron at once (negative U), and there the charge +3 lies 0.21 eV higher, +2 lies 0.73 eV higher and +1 lies 0.39 eV higher with its hole self-trapped (and its self-interaction taken out).", "At a charge of 0, it has 3 O at 1.29 Å, where Ti had 6 O at 1.95 Å (of which 3 O are now 2.82 Å away), and lies 1.0 Å off the site. At a charge of +4, it has 3 O at 1.30 Å, where Ti had 6 O at 1.95 Å (of which 3 O are now 2.22 to 2.71 Å away), and lies 1.1 Å off the site, and one O atom has moved 1.7 Å off its site, and two O have formed a bond of 1.45 Å.", "At a charge of +2 it or the atoms near it can rearrange, but the best such structure that was found misses being stable by 0.73 eV where it comes nearest: it has 4 O at 1.35 to 1.57 Å, where Ti had 6 O at 1.95 Å (of which 2 O are now 2.38 to 2.77 Å away), and lies 0.7 Å off the site, and one O atom has moved 1.5 Å towards the defect's site, and two O have formed a bond of 1.45 Å.", "At a charge of +4 the defect can capture an electron from the conduction-band bottom, which frees 2.17 eV. Its luminescence isn't settled, since with the atoms held the charge of +3 didn't stay on the defect, so these numbers are only for information. Of that relaxation, 0.05 eV is the correction for the cell's size, mostly for the ions' polarisation beyond it. The motion and its forces are only those within the cell. That makes the band 0.28 eV wide at half its height in the cold, and 0.77 eV at 300 K. The two states' parabolas cross 0.00 eV up, which is the classical barrier to capture without light. Any error in HSE06's gap passes into these energies. This capture is at the level (+4/+3), 1.16 eV above the valence-band top and 2.17 eV below the conduction-band bottom. That isn't among the levels above, since the state at a charge of +3 misses being stable by 0.21 eV where it comes nearest. In that state, with one unpaired electron and 81% of the atoms' spin on two O, it has 3 O at 1.30 Å, where Ti had 6 O at 1.95 Å (of which 3 O are now 2.32 to 2.87 Å away), and lies 1.0 Å off the site, and one O atom has moved 1.6 Å off its site, and two O have formed a bond of 1.35 Å.", "With the Fermi level at the valence-band top, the formation energy is 2.08 eV at a charge of +1 and 11.32 eV at −2. By these runs those charges are never stable, and in a larger cell the defect may not keep −2.", "O₂ is taken as no richer than at 1000 K and 1 bar, and all else is at 0 K. With the Fermi level less than 0.29 eV above the valence-band top its energy is below zero, so it would form until it had pushed the Fermi level back.", "By this method, but for the move of the valence-band top to HSE06's, the last hole at a charge of +4 is bound hardly more deeply, if at all, than one that traps itself in the perfect crystal, which gains perhaps 0.15 eV with its self-interaction avoided. So it may belong or pass to the host, and that charge may not be stable. In such a compound of Ti, HSE06's gap may be too wide as well as too narrow, and the levels' depths err with it. The edges' error also passes into the formation energies of charged states, and of those with a shallow or localised carrier.", "The search didn't go past a charge of +4, at which two O are bonded to each other. Such a state can often take a further hole, so a higher charge may be stable.", "At a charge of +4, some of the holes are in a bond between the host's own O atoms. In r²SCAN the lowest such bond that we found in the perfect crystal, calculated likewise, has its own level (+2/0) 0.34 eV above the valence-band top. To move two of the defect's holes into one far away would cost 1.96 eV at +4. The perfect crystal wasn't tried with several such bonds, which may attract each other, so a level at which a second one forms may still be the host's.", "The chemical potentials rest on energies at 0 K in r²SCAN, by our DFT code, of the elements, the host and any competing phases, each relaxed within its symmetry and searched for lower magnetic states in small cells. Those phases were picked from lists of known and predicted crystals by earlier calculations and learned potentials' estimates, so one may have been missed. Unmeasured cells that seem to be only the host with a little of the guest weren't counted.", "The formation energy depends only on the difference between the two chemical potentials, and other pairs may give the same.", "Between the charges +4 and 0 this C's Bader charge changes by only 0.01 e, so the carriers that make that difference probably lie mostly on the host's atoms."], "on HSE06": ["Our DFT code then relaxed the perfect cell and six of the defect's structures in HSE06, on the same lattice. The perfect cell's atoms hardly moved. The valence-band top is the perfect cell's highest level, moved by HSE06's step from its k-point to the true top, and the gap of 3.3 eV is HSE06's by our DFT code.", "At each structure's end our DFT code searched for a lower electronic state, with the net spin free. The atoms were held in that search, so it can miss a state that is lower only once they have moved. For the states that count it found none more than 0.03 eV lower.", "With r²SCAN, VASP also relaxed the states that are stable or nearly so in a larger supercell, of 130 atoms whose images lie 12.4 Å apart, and corrected them likewise. That changed their energies by +0.55 eV at +4, +0.17 eV at +3, +0.10 eV at +2 and −0.09 eV at 0. HSE06 wasn't run in that cell, and its energies at those charges are given the same changes. A still larger cell might move a level by up to as much again, either way. Any other charge takes the change of the nearest one that was repeated.", "As the Fermi level rises through the gap, the defect's charge goes from +4 to 0. (+4/0) lies 1.03 eV above the valence-band top and 2.30 eV below the conduction-band bottom. It takes more than one electron at once (negative U), and there the charge +3 lies 0.21 eV higher, +2 lies 0.80 eV higher and +1 lies 0.62 eV higher. No negative state was found to be stable in the gap.", "Counting from the valence-band top, the study from r²SCAN's energies, in the same gap, has (+4/0) at 0.95 eV.", "At a charge of 0, it has 3 O at 1.28 Å, where Ti had 6 O at 1.95 Å (of which 3 O are now 2.85 Å away), and lies 1.0 Å off the site. At a charge of +4, it has 3 O at 1.29 Å, where Ti had 6 O at 1.95 Å (of which 3 O are now 2.26 to 2.74 Å away), and lies 1.1 Å off the site, and one O atom has moved 1.8 Å off its site, and two O have formed a bond of 1.42 Å.", "The defect's own relaxation in HSE06 gained 0.12 eV at +4, 0.18 eV at +3, 0.12 eV at +2, 0.13 eV at +1, 0.12 eV at 0 and 0.13 eV at −2.", "The following capture's numbers are only for information, and aren't settled, since one of its two states isn't counted as stable. At a charge of +4 the defect can capture an electron from the conduction-band bottom, which frees 2.09 eV. Its luminescence isn't settled, since with the atoms held the charge of +3 didn't stay on the defect, so these numbers are only for information. The two states' parabolas cross 0.00 eV up, which is the classical barrier to capture without light. Any error in HSE06's gap passes into these energies. This capture is at the level (+4/+3), 1.24 eV above the valence-band top and 2.09 eV below the conduction-band bottom. That isn't among the levels above, since the state at a charge of +3 misses being stable by 0.21 eV where it comes nearest. In that state, with one unpaired electron and 89% of the atoms' spin on two O, it has 3 O at 1.28 Å, where Ti had 6 O at 1.95 Å (of which 3 O are now 2.42 to 2.91 Å away), and lies 1.0 Å off the site, and one O atom has moved 1.6 Å off its site, and two O have formed a bond of 1.30 Å.", "In the study in r²SCAN, but for the move of the valence-band top to HSE06's, the last hole at a charge of +4 is bound hardly more deeply, if at all, than one that traps itself in the perfect crystal, which gains perhaps 0.15 eV with its self-interaction avoided. So it may belong or pass to the host, and that charge may not be stable. In such a compound of Ti, HSE06's gap may be too wide as well as too narrow, and the levels' depths err with it.", "The search didn't go past a charge of +4, at which two O are bonded to each other. Such a state can often take a further hole, so a higher charge may be stable.", "At a charge of +4, some of the holes are in a bond between the host's own O atoms. In HSE06 the lowest such bond that we found in the perfect crystal, calculated likewise, has its own level (+2/0) 0.53 eV above the valence-band top. To move two of the defect's holes into one far away would cost 1.81 eV at +4. The perfect crystal wasn't tried with several such bonds, which may attract each other, so a level at which a second one forms may still be the host's."], "on DD-RSH-CAM": ["Our DFT code then relaxed the perfect cell and six of the defect's structures in DD-RSH-CAM, on the same lattice. The perfect cell's atoms hardly moved. The valence-band top is the perfect cell's highest level, moved by DD-RSH-CAM's step from its k-point to the true top, and the gap of 4.3 eV is DD-RSH-CAM's by our DFT code. DD-RSH-CAM's share of exact exchange falls from 100% at short range to 18% at long range, which is the inverse of the crystal's electronic permittivity, and is half way between at 0.3 Å. Where a band edge is made of d levels whose shell isn't full, DD-RSH-CAM's gap can be far too wide: by 1 to 3 eV in the monoxides from MnO to NiO (Liu et al., 2020, J. Phys.: Condens. Matter 32, 015502). In our tests it is 0.7 eV too wide in TiO₂, whose shell is empty, and in LiCoO₂, whose cobalt has no moment, it is 6.5 eV where HSE06 gives 4.2.", "At each structure's end our DFT code searched for a lower electronic state, with the net spin free. The atoms were held in that search, so it can miss a state that is lower only once they have moved. For the states that count it found none more than 0.03 eV lower.", "With r²SCAN, VASP also relaxed the states that are stable or nearly so in a larger supercell, of 130 atoms whose images lie 12.4 Å apart, and corrected them likewise. That changed their energies by +0.55 eV at +4, +0.17 eV at +3, +0.10 eV at +2 and −0.09 eV at 0. DD-RSH-CAM wasn't run in that cell, and its energies at those charges are given the same changes. A still larger cell might move a level by up to as much again, either way. Any other charge takes the change of the nearest one that was repeated.", "As the Fermi level rises through the gap, the defect's charge goes from +4 to 0. (+4/0) lies 1.55 eV above the valence-band top and 2.72 eV below the conduction-band bottom. It takes more than one electron at once (negative U), and there the charge +3 lies 0.05 eV higher, +2 lies 0.79 eV higher and +1 lies 0.43 eV higher. No negative state was found to be stable in the gap.", "Counting from the valence-band top, the study from r²SCAN's energies, in HSE06's gap of 3.3 eV, has (+4/0) at 0.95 eV. That puts (+4/0) 2.38 eV below HSE06's conduction-band bottom.", "At a charge of +2 it can rearrange, but the best such structure that was found misses being stable by 0.79 eV where it comes nearest: it has 4 O at 1.33 to 1.52 Å, where Ti had 6 O at 1.95 Å (of which 2 O are now 2.34 to 2.84 Å away), and lies 0.7 Å off the site, and one O atom has moved 1.6 Å off its site, and two O have formed a bond of 1.41 Å.", "The defect's own relaxation in DD-RSH-CAM gained 0.24 eV at +4, 0.32 eV at +3, 0.23 eV at +2, 0.25 eV at +1, 0.24 eV at 0 and 0.26 eV at −2.", "The following capture's numbers are only for information, and aren't settled, since one of its two states isn't counted as stable. At a charge of +4 the defect can capture an electron from the conduction-band bottom, which frees 2.67 eV. Its luminescence isn't settled, since with the atoms held the charge of +3 didn't stay on the defect, so these numbers are only for information. That makes the band 0.47 eV wide at half its height in the cold, and 0.87 eV at 300 K. The two states' parabolas cross 0.00 eV up, which is the classical barrier to capture without light. Any error in DD-RSH-CAM's gap passes into these energies. The two charges' structures weren't found in matching places and orientations, and copies that are alike in the crystal can differ in energy in this supercell at its one k-point. So the final state was relaxed again from its copy nearest the initial structure, and ended 0.14 eV lower. The relaxation above is to the state as first found, and is unsure by at least that difference, which is 5% of it. This capture is at the level (+4/+3), 1.60 eV above the valence-band top and 2.67 eV below the conduction-band bottom. That isn't among the levels above, since the state at a charge of +3 misses being stable by 0.05 eV where it comes nearest.", "In the study in r²SCAN, but for the move of the valence-band top to HSE06's, the last hole at a charge of +4 is bound hardly more deeply, if at all, than one that traps itself in the perfect crystal, which gains perhaps 0.15 eV with its self-interaction avoided. So it may belong or pass to the host, and that charge may not be stable.", "At a charge of +4, some of the holes are in a bond between the host's own O atoms. In DD-RSH-CAM the lowest such bond that we found in the perfect crystal, calculated likewise, has its own level (+2/0) 1.04 eV above the valence-band top. To move two of the defect's holes into one far away would cost 1.81 eV at +4. The perfect crystal wasn't tried with several such bonds, which may attract each other, so a level at which a second one forms may still be the host's."]}, "run_times": ["HSE06 single point, with a search for lower states, in our DFT code, 2 runs (60 atoms): 207 to 722 s each on 8 vCPUs (AMD EPYC, Intel Xeon).", "HSE06 relaxation, with a search for lower states, in our DFT code, 7 runs (60 atoms): 86 to 1,467 s each on 8 vCPUs (AMD EPYC, Intel Xeon).", "HSE06 band edges of the host in our DFT code (5 atoms): 6 s on 16 vCPUs (AMD EPYC).", "DD-RSH-CAM single point, with a search for lower states, in our DFT code, 2 runs (60 atoms): 386 to 834 s each on 8 vCPUs (AMD EPYC, Intel Xeon).", "DD-RSH-CAM relaxation, with a search for lower states, in our DFT code, 8 runs (60 atoms): 120 to 4,929 s each on 8 vCPUs (AMD EPYC, Intel Xeon).", "DD-RSH-CAM band edges of the host in our DFT code (5 atoms): 7 s on 16 vCPUs (AMD EPYC).", "HSE06 single point of a reference in our DFT code, 2 runs (2 to 4 atoms): 24 to 37 s each on 8 vCPUs (AMD EPYC).", "r²SCAN single point, with a search for lower states, in our DFT code, 3 runs (60 atoms): 43 to 81 s each on 8 vCPUs (AMD EPYC, Intel Xeon).", "r²SCAN single point of a reference in our DFT code, 2 runs (2 to 4 atoms): 4 to 6 s each on 8 vCPUs (AMD EPYC)."]}